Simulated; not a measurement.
{"title": "First ligand exchange, on hydroxylated monoclinic ZrO₂(001), with 7.5 bridging OH per nm²: AlEt₃ monomer binds at O–H and loses Et as C₂H₆", "sort": "first ligand exchange", "process": "Steps of this sort occur in a precursor's half-cycle of atomic layer deposition. These molecules and this surface are one of many combinations that were calculated for comparison, and need not be a working process.", "equation": "O–H* + AlEt₃ → O–AlEt₂* + C₂H₆", "notation": "A star marks what is bound to the surface. Et is ethyl. AlEt₃ arrives as a monomer. Such compounds can form dimers or chains, and the energies leave out what it takes to part those.", "surface": "hydroxylated monoclinic ZrO₂(001), with 7.5 bridging OH per nm²", "molecules": ["AlEt₃, triethylaluminium", "C₂H₆, ethane"], "series": [{"series": "on several surfaces: AlEt₃ monomer binds at X–H and loses Et as C₂H₆", "what_changes": "the surface", "here": "hydroxylated monoclinic ZrO₂(001), with 7.5 bridging OH per nm²"}, {"series": "on hydroxylated monoclinic ZrO₂(001), with 7.5 bridging OH per nm²: AlL₃ binds at O–H and loses L as HL", "what_changes": "the ligand L", "here": "Et (monomer)"}, {"series": "on hydroxylated monoclinic ZrO₂(001), with 7.5 bridging OH per nm²: AlEt₃ monomer loses one Et after another, the first as it arrives from the gas", "what_changes": "the number of ligands already lost", "here": 0}], "method": {"slab": "The slab was cut from the bulk crystal, with 4 trilayers, of which the lowest is held. Water was split on it, at places that were sought with the learned potential PET-MAD and ranked in r²SCAN+rVV10. Its back has the same ending, which is held too. The cell has r²SCAN+rVV10's own lattice constants. For this record DFT relaxed all but the 36 held atoms of the slab's 120 (Zr₃₂H₁₆O₇₂), in a periodic cell of 10.26 by 10.46 Å at 90° (1.07 nm²) that is 27.5 Å high.", "dft": "Plane-wave PAW DFT in our DFT code, with a cutoff of 540 eV (around which the plane waves fade out), the Γ point alone, Gaussian smearing of 0.01 eV and a dipole correction. Each gas is one molecule in a box, at the same cutoff. Structures were converged on r²SCAN+rVV10's own forces, to 0.03 eV/Å unless a doubt says otherwise, by our optimiser, in which a learned potential only chooses the next point. Each energy is then a single point with a search for lower electronic states, magnetic ones included. The values in HSE06-D3(BJ), rev-vdW-DF2, RPBE and ωB97M-V are such single points on r²SCAN+rVV10's structures, and not those methods' own minima or saddles. RPBE has no dispersion term, so can put a state that dispersion binds, as it does a large adsorbed molecule, far too high.", "search": "Paths were searched with the potential PET-MAD (PET-MAD-S 1.6, learned from r²SCAN without spin), with D3(BJ) added. From 28 choices of reacting atoms it relaxed 288 poses with the bonds half made, tried to climb from 33 of them to saddles, and drove the bonds from 20 other starts, and found 52 paths, repeats included. The choices were of these sorts: at an OH bonded to two Zr, with that group's own hydrogen; at an OH bonded to two Zr, with the proton of a neighbour, an OH bonded to two Zr; at an O atom bonded to two Zr, with the proton of a neighbour, an OH bonded to two Zr; at an OH bonded to two Zr, with that group's own hydrogen, from a start that also touches an OH bonded to two Zr; at an OH bonded to two Zr, with that group's own hydrogen, from a start that also touches an O atom bonded to two Zr. A second learned potential made 192 further searches for saddles and relaxed 200 poses of the adsorbed gas. 9 of the lowest paths were then tried in DFT. The record gives one that runs downhill from the gas if there is one, and otherwise the lowest, preferring those without side reactions. Each saddle has a negative curvature in DFT, and was followed down on both sides. A lower path, or another reaction altogether, may exist. Any barrier between the gas and the path's start wasn't searched for in DFT.", "zero_point_terms": "They are harmonic, from the vibrations of 20 atoms at and around the reacting bonds, with all the others held. Each is for r²SCAN+rVV10's own states, and needn't suit a method whose value is between others. None is given for a value whose free molecule isn't wholly among those atoms.", "warnings": "The optimiser's points go through the program's interface for dynamics, which can warn of a trajectory's energy whenever the search jumps to an unrelated structure. A real change of electronic state at a given structure shows against its single point, and is then listed as a doubt."}, "known_errors": ["This sort of step missed our check against measurements. Against 4 measured apparent activation energies, of silanes with silica's OH and of water with Al–CH₃, with zero-point terms added, r²SCAN+rVV10 was off by 0.27 eV on average (31% of their mean size), and too low in 2. On the same structures the error was 0.26 eV (30%) in HSE06-D3(BJ), 0.28 eV (33%) in rev-vdW-DF2, 0.48 eV (56%) in RPBE. Of 5 differences over 0.3 eV between those cases, r²SCAN+rVV10 had the right sign in 3, and was off by 0.45 eV (55%) on average. One reference was measured in supercritical CO₂, and one is our slope through two measured rates. No barrier of a metal precursor, or on a nitride, was checked. As a rough test of energies, one molecule's ligand exchanges in r²SCAN+rVV10 released this share of a whole cycle's measured heat, which includes the film's condensation: 72% for Al₂O₃.", "In 97 random steps of this kind, searched with one potential, a second search with twice the tries found a path more than 0.1 eV lower, or one with no barrier, in 16, where barriers averaged 0.9 eV. Three slower ones hadn't ended, and neither search can find a mechanism that wasn't among its routes.", "On our structures, mostly of non-metals, VASP's single points repeated 133 of r²SCAN+rVV10's barriers to 0.008 eV on average (1% of their mean size), and 159 reaction energies to 0.012 eV (1%). A finer k-mesh moved such values by under 0.01 eV on average (under 1%), and by 0.17 eV at most.", "Energies are electronic ones, extrapolated to no smearing, with no zero-point, thermal or entropy terms and no spin–orbit coupling. They hold for this slab and coverage, and the slab's size wasn't varied for this case."], "doubts": ["Some of these results are doubtful; see the notes after them."], "reacting_bonds": {"site_and_mechanism": "at an O atom bonded to two Zr, with the proton of a neighbour, an OH bonded to two Zr", "bonds_to_form": ["H120–C123", "Al121–O106"], "bonds_to_break": ["O116–H120", "Al121–C123"]}, "outcome": "One saddle was found on the path. The path's largest rise is from the path's end to the products apart.", "values": [{"quantity": "barrier", "definition": "The energy of the saddle less that of the path's start.", "eV": {"r²SCAN+rVV10": 0.29, "HSE06-D3(BJ)": 0.34, "rev-vdW-DF2": 0.22, "RPBE": 0.17, "ωB97M-V": 0.48}, "agreement": "The slab's 4 methods with dispersion span 0.26 eV, or 90% of r²SCAN+rVV10's value.", "zero_point_term_to_add_eV": {"r²SCAN+rVV10": -0.08}}, {"quantity": "saddle's energy from the gas", "definition": "The energy of the saddle less that of the reactants apart. It's negative where the saddle lies below the gas's level.", "eV": {"r²SCAN+rVV10": -1.63, "HSE06-D3(BJ)": -1.71, "rev-vdW-DF2": -1.32, "RPBE": 0.35, "ωB97M-V": -1.51}, "agreement": "The slab's 4 methods with dispersion agree on the sign, and span 0.39 eV, or 24% of r²SCAN+rVV10's value. RPBE, without dispersion, has the opposite sign to r²SCAN+rVV10."}, {"quantity": "reverse barrier", "definition": "The energy of the saddle less that of the path's end.", "eV": {"r²SCAN+rVV10": 1.2, "HSE06-D3(BJ)": 1.24, "rev-vdW-DF2": 1.22, "RPBE": 1.51, "ωB97M-V": 1.31}, "agreement": "The slab's 4 methods with dispersion span 0.11 eV, or 9% of r²SCAN+rVV10's value.", "zero_point_term_to_add_eV": {"r²SCAN+rVV10": -0.11}}, {"quantity": "largest rise", "definition": "Each method's own largest rise from one state to a later one, between the reactants and the products, among the states that it calculated. In r²SCAN+rVV10 it's from the path's end to the products apart.", "eV": {"r²SCAN+rVV10": 0.34, "HSE06-D3(BJ)": 0.37, "rev-vdW-DF2": 0.28, "RPBE": 0.35, "ωB97M-V": 0.48}, "agreement": "The slab's 4 methods with dispersion span 0.20 eV, or 59% of r²SCAN+rVV10's value.", "zero_point_term_to_add_eV": {"r²SCAN+rVV10": -0.03}}, {"quantity": "adsorption energy", "definition": "The energy of the path's start less that of the reactants apart. It's negative where the gas binds, before it reacts. Only places near the reacting sites were searched.", "eV": {"r²SCAN+rVV10": -1.92, "HSE06-D3(BJ)": -2.05, "rev-vdW-DF2": -1.54, "RPBE": 0.18, "ωB97M-V": -1.98}, "agreement": "The slab's 4 methods with dispersion agree on the sign, and span 0.51 eV, or 27% of r²SCAN+rVV10's value. RPBE, without dispersion, has the opposite sign to r²SCAN+rVV10."}, {"quantity": "reaction energy", "definition": "The energy of the products apart less that of the reactants apart. It's negative where the step releases energy. The surface after was relaxed from this path's end, and may not be in its lowest form.", "eV": {"r²SCAN+rVV10": -2.49, "HSE06-D3(BJ)": -2.58, "rev-vdW-DF2": -2.27, "RPBE": -1.37, "ωB97M-V": -2.45}, "agreement": "The slab's 4 methods with dispersion agree on the sign, and span 0.31 eV, or 12% of r²SCAN+rVV10's value. RPBE, without dispersion, has the same sign as r²SCAN+rVV10."}, {"quantity": "reaction energy to the lowest product found", "definition": "The same equation's energy, to the lowest product of a separate search over sites and conformers, which a learned potential proposed and DFT relaxed. No path to that product was calculated. This case's series take this value. Its route or site, before it relaxed: at an OH bonded to two Zr, with that group's own hydrogen, from a start that also touches an O atom bonded to two Zr. In it O107 is bonded to Al121, Zr99 and Zr95; O115 is bonded to Al121, Zr100 and Zr95; Al121 is bonded to O115, O107, C137 and C130.", "eV": {"r²SCAN+rVV10": -3.4, "HSE06-D3(BJ)": -3.51, "rev-vdW-DF2": -3.11, "RPBE": -2.11, "ωB97M-V": -3.43}, "agreement": "The slab's 4 methods with dispersion agree on the sign, and span 0.40 eV, or 12% of r²SCAN+rVV10's value. RPBE, without dispersion, has the same sign as r²SCAN+rVV10."}, {"quantity": "reaction energy before anything leaves", "definition": "The energy of the path's end less that of the reactants apart.", "eV": {"r²SCAN+rVV10": -2.83, "HSE06-D3(BJ)": -2.95, "rev-vdW-DF2": -2.55, "RPBE": -1.16, "ωB97M-V": -2.81}, "agreement": "The slab's 4 methods with dispersion agree on the sign, and span 0.40 eV, or 14% of r²SCAN+rVV10's value. RPBE, without dispersion, has the same sign as r²SCAN+rVV10."}, {"quantity": "desorption energy of what leaves", "definition": "The energy of the products apart less that of the path's end. It includes the surface's relaxation afterwards, and no barrier to it was searched for.", "eV": {"r²SCAN+rVV10": 0.34, "HSE06-D3(BJ)": 0.37, "rev-vdW-DF2": 0.28, "RPBE": -0.21, "ωB97M-V": 0.37}, "agreement": "The slab's 4 methods with dispersion agree on the sign, and span 0.09 eV, or 26% of r²SCAN+rVV10's value. RPBE, without dispersion, has the opposite sign to r²SCAN+rVV10.", "zero_point_term_to_add_eV": {"r²SCAN+rVV10": -0.03}}], "rate_constants": {"about": "log₁₀ of rates in s⁻¹ over one saddle at one site, by harmonic transition-state theory. Each takes its method's energies, and r²SCAN+rVV10's quantum vibrations of the atoms that the zero-point terms cover, with those under 50 cm⁻¹ raised to that. The spread is that of the methods with dispersion. It isn't the whole error, since tunnelling, other paths, anharmonic motion and the other atoms' entropy are left out. None is given where a barrier is too low for the theory, or from a molecule that the method binds by under 3kT. They haven't been checked against measurements, and aren't rates of growth or etching.", "tables": [{"of": "From the path's start over the saddle. The molecule can desorb instead, so this doesn't rank gases by how readily they react.", "rates": [{"celsius": 100, "log10_per_second": {"r²SCAN+rVV10": 9.7, "HSE06-D3(BJ)": 9.0, "rev-vdW-DF2": 10.7, "RPBE": null, "ωB97M-V": 7.2}, "spread_in_decades": 3.5}, {"celsius": 200, "log10_per_second": {"r²SCAN+rVV10": 10.2, "HSE06-D3(BJ)": 9.7, "rev-vdW-DF2": 11.1, "RPBE": null, "ωB97M-V": 8.3}, "spread_in_decades": 2.8}, {"celsius": 300, "log10_per_second": {"r²SCAN+rVV10": 10.6, "HSE06-D3(BJ)": 10.2, "rev-vdW-DF2": 11.3, "RPBE": null, "ωB97M-V": 9.0}, "spread_in_decades": 2.3}, {"celsius": 400, "log10_per_second": {"r²SCAN+rVV10": 10.9, "HSE06-D3(BJ)": 10.5, "rev-vdW-DF2": 11.5, "RPBE": null, "ωB97M-V": 9.5}, "spread_in_decades": 2.0}]}, {"of": "Backwards from the path's end over the saddle. The molecule can desorb instead, so this doesn't rank gases by how readily they react.", "rates": [{"celsius": 100, "log10_per_second": {"r²SCAN+rVV10": -3.3, "HSE06-D3(BJ)": -3.9, "rev-vdW-DF2": -3.7, "RPBE": null, "ωB97M-V": -4.8}, "spread_in_decades": 1.5}, {"celsius": 200, "log10_per_second": {"r²SCAN+rVV10": -0.3, "HSE06-D3(BJ)": -0.7, "rev-vdW-DF2": -0.5, "RPBE": null, "ωB97M-V": -1.4}, "spread_in_decades": 1.1}, {"celsius": 300, "log10_per_second": {"r²SCAN+rVV10": 1.7, "HSE06-D3(BJ)": 1.3, "rev-vdW-DF2": 1.5, "RPBE": null, "ωB97M-V": 0.8}, "spread_in_decades": 0.9}, {"celsius": 400, "log10_per_second": {"r²SCAN+rVV10": 3.2, "HSE06-D3(BJ)": 2.8, "rev-vdW-DF2": 3.0, "RPBE": null, "ωB97M-V": 2.3}, "spread_in_decades": 0.9}]}]}, "states": {"about": "All of these are r²SCAN+rVV10's, unless a key names another method. An atom's number is its place in the cell, and a bonded neighbour is any atom within about 1.3 times the sum of the covalent radii, which at a saddle can be a mere contact. Energies count from the surface before the step, with any arriving gas far away. An imaginary wavenumber is from DFT's curvature along a direction that the optimiser's model gave, so its size is a lower limit. Stiff vibrations are the harmonic ones above 1300 cm⁻¹, of the atoms around the reacting bonds alone. A slab's gap and edges are those of the whole thin slab at its k-points, surface states and underside included, so they aren't the material's own. Where a molecule has no bound empty level, its LUMO is a state of its box. The dipole is the whole cell's, and is positive where its positive end is on top.", "in_order": [{"state": "the surface before the step", "is": "a minimum", "lengths_Å": {"O116–H120": 0.96}, "stiff_vibrations_per_cm": [3842], "bonded_neighbours_Å": {"O106": "Zr100 1.96, Zr96 2.02", "O116": "H120 0.96, Zr99 2.16, Zr96 2.22", "H120": "O116 0.96"}, "bader_charges_e": {"O106": -1.25, "O116": -1.28, "H120": 0.6}, "gap_eV": {"r²SCAN+rVV10": 4.4, "HSE06-D3(BJ)": 5.53}, "band_edges_from_the_vacuum_eV": {"r²SCAN+rVV10": {"highest_filled": -7.09, "lowest_empty": -2.69}, "HSE06-D3(BJ)": {"highest_filled": -7.85, "lowest_empty": -2.32}}, "dipole_e_Å": -0.02}, {"state": "the arriving gas", "is": "a molecule of AlC₆H₁₅", "lengths_Å": {"Al121–C123": 1.96}, "bonded_neighbours_Å": {"Al121": "C130 1.96, C137 1.96, C123 1.96", "C123": "H128 1.10, H127 1.10, C122 1.53, Al121 1.96"}, "bader_charges_e": {"Al121": 2.32, "C123": -0.7}, "homo_lumo_gap_eV": {"r²SCAN+rVV10": 5.07, "HSE06-D3(BJ)": 5.74}}, {"state": "the path's start", "is": "a minimum", "energy_eV": -1.92, "lengths_Å": {"H120–C123": 1.99, "Al121–O106": 1.85, "O116–H120": 0.97, "Al121–C123": 2.03}, "bonded_neighbours_Å": {"O106": "Al121 1.85, Zr100 2.07, Zr96 2.10", "O116": "H120 0.97, Zr99 2.12, Zr96 2.15", "H120": "O116 0.97", "Al121": "O106 1.85, C137 2.00, C130 2.03, C123 2.03", "C123": "H128 1.10, H127 1.10, C122 1.54, Al121 2.03"}, "bader_charges_e": {"O106": -1.45, "O116": -1.3, "H120": 0.61, "Al121": 2.42, "C123": -0.66, "sum over the atoms from the gas": 0.08}, "gap_eV": {"r²SCAN+rVV10": 2.81, "HSE06-D3(BJ)": 3.73}, "dipole_e_Å": -0.12}, {"state": "the saddle", "is": "a saddle", "energy_eV": -1.63, "lengths_Å": {"H120–C123": 1.38, "Al121–O106": 1.81, "O116–H120": 1.24, "Al121–C123": 2.17}, "angles_deg": {"O116–H120–C123": 163, "Al121–C123–H120": 68, "C123–Al121–O106": 115}, "imaginary_wavenumber_per_cm": 1006, "bonded_neighbours_Å": {"O106": "Al121 1.81, Zr100 2.07, Zr96 2.13", "O116": "H120 1.24, Zr99 2.06, Zr96 2.08", "H120": "O116 1.24, C123 1.38", "Al121": "O106 1.81, C137 1.98, C130 1.99, C123 2.17", "C123": "H127 1.09, H128 1.10, H120 1.38, C122 1.53, Al121 2.17"}, "bader_charges_e": {"O106": -1.46, "O116": -1.27, "H120": 0.44, "Al121": 2.42, "C123": -0.54}, "gap_eV": {"r²SCAN+rVV10": 3.37, "HSE06-D3(BJ)": 4.32}, "dipole_e_Å": 0.08}, {"state": "the path's end", "is": "a minimum", "energy_eV": -2.83, "lengths_Å": {"H120–C123": 1.09, "Al121–O106": 1.82, "O116–H120": 2.85, "Al121–C123": 5.08}, "bonded_neighbours_Å": {"O106": "Al121 1.82, Zr100 2.07, Zr96 2.16", "O116": "Zr99 1.99, Zr96 2.00", "H120": "C123 1.09", "Al121": "O106 1.82, O115 1.89, C137 1.96, C130 1.98", "C123": "H120 1.09, H128 1.09, H127 1.09, C122 1.52"}, "bader_charges_e": {"O106": -1.45, "O116": -1.23, "H120": 0.01, "Al121": 2.44, "C123": 0.05}, "gap_eV": {"r²SCAN+rVV10": 3.36, "HSE06-D3(BJ)": 4.32}, "dipole_e_Å": 0.04, "other_bonds_since_the_reactants": "O115–Al121 formed"}, {"state": "the surface after the step", "is": "a minimum", "lengths_Å": {"Al121–O106": 1.82}, "stiff_vibrations_per_cm": [1429, 1438, 2918, 3005, 3007, 3042], "bonded_neighbours_Å": {"O106": "Al121 1.82, Zr100 2.07, Zr96 2.15", "O116": "Zr99 1.99, Zr96 1.99", "Al121": "O106 1.82, O115 1.89, C137 1.96, C130 1.98"}, "bader_charges_e": {"O106": -1.45, "O116": -1.23, "Al121": 2.44}, "gap_eV": {"r²SCAN+rVV10": 3.35, "HSE06-D3(BJ)": 4.3}, "band_edges_from_the_vacuum_eV": {"r²SCAN+rVV10": {"highest_filled": -6.02, "lowest_empty": -2.68}, "HSE06-D3(BJ)": {"highest_filled": -6.63, "lowest_empty": -2.32}}, "dipole_e_Å": 0.0, "other_bonds_since_the_reactants": "O115–Al121 formed"}, {"state": "the leaving gas", "is": "a molecule of C₂H₆", "lengths_Å": {"H120–C123": 1.09}, "bonded_neighbours_Å": {"H120": "C123 1.09", "C123": "H128 1.09, H127 1.09, H120 1.09, C122 1.52"}, "bader_charges_e": {"H120": -0.02, "C123": 0.06}, "homo_lumo_gap_eV": {"r²SCAN+rVV10": 8.37, "HSE06-D3(BJ)": 8.77}}]}, "structures": {"about": "Positions in Å of the reacting groups and the atoms that hold them, with the vacuum along +z. The slab is periodic in its plane, so two bonded atoms may be printed a cell apart. The minima and saddles are r²SCAN+rVV10's.", "the path's start": "Zr96 6.81 2.82 15.56; Zr99 8.96 5.45 15.82; Zr100 8.93 0.23 15.93; O106 7.44 1.31 16.88; O115 8.04 -1.36 17.06; O116 8.16 3.82 16.91; H120 8.02 3.68 17.86; Al121 7.72 1.26 18.71; C122 8.63 3.91 20.10; C123 7.44 3.04 19.65; H124 8.31 4.80 20.66; H125 9.29 3.34 20.76; H126 9.26 4.26 19.28; H127 6.66 3.67 19.20; H128 6.94 2.67 20.56; C129 10.08 -0.60 19.47; C130 9.68 0.74 18.83; H131 10.08 -1.42 18.75; H132 11.09 -0.58 19.89; H133 9.40 -0.88 20.28; H134 9.95 1.54 19.54; H135 10.38 0.99 18.02; C136 4.90 0.81 19.05; C137 6.23 0.12 19.39; H138 4.75 1.71 19.66; H139 4.89 1.19 18.01; H140 4.01 0.19 19.18; H141 6.22 -0.91 19.01; H142 6.30 0.01 20.48", "the saddle": "Zr96 6.84 2.85 15.55; Zr99 8.91 5.41 15.87; Zr100 8.94 0.23 15.88; O106 7.50 1.32 16.88; O115 8.06 -1.30 17.12; O116 8.05 3.86 16.91; H120 7.91 3.48 18.09; Al121 7.85 1.47 18.65; C122 8.74 4.60 19.68; C123 7.73 3.47 19.46; H124 8.70 5.00 20.70; H125 9.76 4.26 19.49; H126 8.54 5.43 19.01; H127 6.71 3.84 19.56; H128 7.85 2.77 20.30; C129 10.13 -0.28 19.66; C130 9.77 1.02 18.92; H131 9.88 -1.17 19.08; H132 11.20 -0.35 19.88; H133 9.60 -0.36 20.61; H134 10.13 1.87 19.52; H135 10.41 1.12 18.03; C136 4.97 1.21 19.05; C137 6.30 0.59 19.51; H138 4.78 2.17 19.54; H139 4.98 1.44 17.97; H140 4.10 0.58 19.24; H141 6.33 -0.47 19.24; H142 6.34 0.61 20.61", "the path's end": "Zr96 6.87 2.87 15.61; Zr99 8.87 5.40 15.92; Zr100 9.03 0.24 15.80; O106 7.49 1.19 16.82; O115 8.13 -1.10 17.40; O116 7.95 3.93 16.91; H120 8.30 5.43 19.31; Al121 7.78 0.43 18.45; C122 10.25 6.38 19.14; C123 8.92 6.15 19.85; H124 10.88 7.08 19.67; H125 10.81 5.45 19.03; H126 10.11 6.79 18.13; H127 8.35 7.08 19.93; H128 9.08 5.77 20.86; C129 10.42 -0.06 19.74; C130 9.60 0.99 18.98; H131 10.56 -0.97 19.15; H132 11.43 0.30 20.00; H133 9.93 -0.35 20.67; H134 9.51 1.91 19.59; H135 10.19 1.35 18.12; C136 5.20 1.56 19.13; C137 6.14 0.41 19.53; H138 5.64 2.54 19.34; H139 4.99 1.55 18.05; H140 4.23 1.51 19.63; H141 5.63 -0.55 19.40; H142 6.36 0.49 20.60"}, "notes_on_the_results": {"doubts": ["This path's product lies 0.9 eV above the lowest that was found in r²SCAN+rVV10, so the rise to it is this path's alone, and the step's may be far lower."]}, "run_times": ["search for the step's paths with the learned potential PET-MAD and D3(BJ) (142 atoms): 4,854 s on 16 vCPUs (AMD EPYC).", "first guesses at the step's saddles with the learned potential PET-MAD and D3(BJ) (142 atoms): 596 s on 16 vCPUs (AMD EPYC).", "searches for saddles and their ends with a learned potential, and not DFT, 3 runs (142 atoms): 22 to 139 s each on one shared H100.", "turning groups about their bonds, with no energies: 5 s on 4 vCPUs (AMD EPYC).", "relaxations with a learned potential, and not DFT, 2 runs (134 to 142 atoms): 37 to 46 s each on one shared H100.", "checks of the proposed structures with the learned potential PET-MAD and D3(BJ), 2 runs (142 atoms): 99 to 420 s each on 8 vCPUs (AMD EPYC, Intel Xeon).", "r²SCAN+rVV10 relaxation in our DFT code, with the learned potential PET-MAD choosing the steps, 10 runs (120 to 142 atoms): 49 to 374 s each on 16 vCPUs (AMD EPYC, Intel Xeon).", "r²SCAN+rVV10 single point in our DFT code, with a search for lower electronic states, 13 runs (120 to 142 atoms): 88 to 592 s each on 16 vCPUs (AMD EPYC, Intel Xeon, Intel Xeon 6975P-C).", "r²SCAN+rVV10 relaxation of a molecule in our DFT code, with the learned potential PET-MAD choosing the steps, 3 runs (8 to 22 atoms): 15 to 70 s each on 8 vCPUs (AMD EPYC, Intel Xeon).", "r²SCAN+rVV10 single point of a molecule in our DFT code, with a search for lower electronic states, 3 runs (8 to 22 atoms): 35 to 65 s each on 8 vCPUs (AMD EPYC, Intel Xeon).", "r²SCAN+rVV10 search for saddles and their ends in our DFT code, with the learned potential PET-MAD choosing the steps (142 atoms): 2,347 s on 16 vCPUs (Intel Xeon).", "search for the lowest product with the learned potential PET-MAD and D3(BJ) (142 atoms): 530 s on 16 vCPUs (AMD EPYC).", "rev-vdW-DF2 single point in our DFT code, with a search for lower electronic states, 2 runs (120 to 134 atoms): 91 to 108 s each on 16 vCPUs (AMD EPYC, Intel Xeon).", "RPBE single point in our DFT code, with a search for lower electronic states, 2 runs (120 to 134 atoms): 29 to 152 s each on 16 vCPUs (AMD EPYC, Intel Xeon).", "HSE06-D3(BJ) single point in our DFT code, with a search for lower electronic states (134 atoms): 23 s on one H100.", "ωB97M-V single point in our DFT code, with a search for lower electronic states (134 atoms): 40 s on one H100.", "rev-vdW-DF2 single point of a molecule in our DFT code, with a search for lower electronic states, 2 runs (8 to 22 atoms): 24 to 44 s each on 8 vCPUs (AMD EPYC, Intel Xeon).", "RPBE single point of a molecule in our DFT code, with a search for lower electronic states, 2 runs (8 to 22 atoms): 16 to 23 s each on 8 vCPUs (AMD EPYC, Intel Xeon).", "HSE06-D3(BJ) single point of a molecule in our DFT code, with a search for lower electronic states (22 atoms): 9 s on one H200.", "ωB97M-V single point of a molecule in our DFT code, with a search for lower electronic states (22 atoms): 15 s on one H200.", "HSE06-D3(BJ) single point of a molecule in our DFT code, with a search for lower electronic states (8 atoms): 18 s on 8 vCPUs (AMD EPYC).", "ωB97M-V single point of a molecule in our DFT code, with a search for lower electronic states (8 atoms): 143 s on 8 vCPUs (Intel Xeon).", "HSE06-D3(BJ) single point in our DFT code, with a search for lower electronic states (120 atoms): 13 s on one H200.", "ωB97M-V single point in our DFT code, with a search for lower electronic states (120 atoms): 42 s on one H200.", "rev-vdW-DF2 single points on 4 structures in our DFT code, with a search for lower electronic states (142 atoms): 438 s on 16 vCPUs (AMD EPYC).", "RPBE single points on 4 structures in our DFT code, with a search for lower electronic states (142 atoms): 112 s on 16 vCPUs (AMD EPYC).", "HSE06-D3(BJ) single points on 4 structures in our DFT code, with a search for lower electronic states (142 atoms): 1,248 s on 16 vCPUs (AMD EPYC).", "ωB97M-V single points on 4 structures in our DFT code, with a search for lower electronic states (142 atoms): 164 s on one H100.", "r²SCAN+rVV10 force constants by finite differences in our DFT code, 5 runs (120 to 142 atoms): 409 to 3,359 s each on 16 vCPUs (AMD EPYC, Intel Xeon).", "r²SCAN+rVV10 force constants by finite differences in our DFT code, 2 runs (8 to 22 atoms): 412 to 1,024 s each on 8 vCPUs (AMD EPYC, Intel Xeon)."]}